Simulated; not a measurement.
{"formula": "Na5ReO6", "space_group": "C2/m", "property": "relaxed structure and formation energy", "method": {"name": "r²SCAN", "program": "dft", "known_error": "On oxides and halides in our tests, it missed measured formation enthalpies by 0.07 eV per atom and volumes by 1% on average. Its competing phases and elements may have used any of our builds. Put on one zero, their energies agreed within 0.13 meV per atom in nine of ten, but about one magnetic run in fifty ended in another state."}, "notes": ["A learned potential took the relaxation's first steps, and DFT finished it. No distortion of lower symmetry was looked for, except any that an order of spins or orbitals brings, so the crystal may be unstable against one.", "The values with spin–orbit coupling rest on a further run, with no atom moved. All the others leave it out.", "The hull is built from a list of measured and predicted phases of these elements, in the same method. Most of those were relaxed by a learned potential and then loosely by DFT, which in a few left the potential's cell as it was.", "In our tests the cohesive energies of 22 transition metals missed by 0.4 eV per atom on average, and a compound carries its elements' errors in proportion.", "A label such as Na1 counts that element's sites, in the structure's order.", "The formation energy is relative to bcc Na, hcp Re and O₂ molecules.", "Our list of phases has no other structure of this formula, so none was compared.", "The gap in r²SCAN is typically 20 to 30% too narrow, by our tests."], "values": {"formation_energy_eV_per_atom": -1.912, "energy_above_hull_meV_per_atom": 0, "cohesive_energy_eV_per_atom": 4.41, "band_gap_eV": 2.73, "gap_is_direct": true, "least_direct_gap_eV": 2.73, "density_g_per_cm3": 4.65, "volume_Å3_per_atom": 11.83, "magnetic_order": "none", "formation_energy_with_spin_orbit_eV_per_atom": -1.906, "band_gap_with_spin_orbit_eV": 2.64, "least_direct_gap_with_spin_orbit_eV": 2.64, "dimensions_of_bonding": 3, "is_polar": false, "nearest_neighbours_Å": {"Re–O": 1.88, "Na–O": 2.28}, "neighbours": {"Na1": "6 O (4 at 2.28 and 2 at 2.73 Å) [NaO₆ octahedron, uneven bonds, angles 72 to 108°]", "Na2": "6 O (2 at 2.31, 2 at 2.34 and 2 at 2.59 Å) [NaO₆ octahedron, uneven bonds, angles 70 to 99°]", "Na3": "6 O (2 at 2.31, 2 at 2.32 and 2 at 2.36 Å) [NaO₆ octahedron, angles 70 to 101°]", "Re": "6 O (2 at 1.88 and 4 at 1.90 Å) [ReO₆ octahedron]", "O1": "1 Re at 1.88 Å and 5 Na (2 at 2.31, 2 at 2.34 and 1 at 2.73 Å)", "O2": "1 Re at 1.90 Å and 5 Na at 2.28 to 2.59 Å"}, "shortest_distances_of_other_pairs_Å": {"Na–Na": 3.16, "Na–Re": 3.19}, "lowest_mixture_of_other_formulas": [{"formula": "Na3ReO5", "space_group": "P3_121", "share_of_atoms": 0.75, "formation_energy_eV_per_atom": -1.944, "structure_is_from": "the Materials Project"}, {"formula": "Na2O", "space_group": "Fm-3m", "share_of_atoms": 0.25, "formation_energy_eV_per_atom": -1.356, "structure_is_from": "the Materials Project"}], "energy_above_that_mixture_meV_per_atom": -115}, "measured": ["Measured: volume 10.83 Å³/atom (diffraction)."], "structure": {"cell": {"a": 5.639, "b": 9.668, "c": 5.564, "beta": 110.62}, "sites": [["Na", "2a", 0, 0, 0], ["Na", "4g", 0, 0.3271, 0], ["Na", "4h", 0, 0.1662, 0.5], ["Re", "2d", 0, 0.5, 0.5], ["O", "4i", 0.2968, 0, 0.7045], ["O", "8j", 0.2088, 0.3613, 0.7136]], "relaxed_in": "r²SCAN", "before_relaxation": {"source": "a calculated one from the Materials Project", "space_group": "C2/m", "cell": {"a": 5.632, "b": 9.645, "c": 5.556, "beta": 110.66}, "sites": [["Na", "2a", 0, 0, 0], ["Na", "4g", 0, 0.3268, 0], ["Na", "4h", 0, 0.1663, 0.5], ["Re", "2d", 0, 0.5, 0.5], ["O", "4i", 0.2952, 0, 0.7062], ["O", "8j", 0.2106, 0.36, 0.7154]]}}, "notes_on_the_results": {"notes": ["Through their 6 O, Na1 and Na2 each share edges with 10 Na and 2 Re, and corners with 4 Na (Na–O–Na 159 to 162°) and 2 Re. Through its 6 O, Na3 shares edges with 9 Na and 3 Re, and corners with 6 Na (Na–O–Na 159 to 162°). Through its 6 O, Re shares edges with 12 Na, and corners with 6 Na.", "The relaxed crystal is itself among the listed phases, one from the Materials Project, and the Materials Project or the COD lists a sample in its space group.", "No moments survive from a start with parallel spins.", "The band gap is direct, at the zone-boundary point k = (0.5, 0.5, −0.5). Here k is in the reciprocal axes of the conventional cell."]}, "run_times": {"relaxation_and_ground_state": ["r²SCAN single point, 3 runs (12 atoms): from 6 s (36 k-points) to 14 s (288 k-points) on 4 vCPUs (AMD EPYC), summing to 29 s.", "r²SCAN relaxation (12 atoms, 4×4×4 k-mesh, 6 steps): 12 s on 4 vCPUs (AMD EPYC).", "r²SCAN single point with band energies (12 atoms, 4×4×4 k-mesh, bands at 130 k-points): 5 s on 16 vCPUs (AMD EPYC).", "r²SCAN single point with band energies, 2 runs (12 atoms, 4×4×4 k-mesh): 8 s (bands at 15 k-points) and 9 s (bands at 46 k-points) on 4 vCPUs (AMD EPYC).", "r²SCAN+SOC single point with band energies (12 atoms, 36 k-points, bands at 11 k-points): 7 s on 16 vCPUs (AMD EPYC).", "Together these used 7.1 vCPU-minutes."]}}